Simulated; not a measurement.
{"step": "SiH3Cl* → SiH2Cl* + H*", "covered_by": "(Cp)*, 6 in the cell, or 4.0 a nm²", "abbreviations": {"Cp": "cyclopentadienyl, C5H5"}, "face": "CoSi₂(111)", "about": "Part of a network of reactions for the thermal atomic layer deposition of CoSi2 on itself. The slab was cut from the crystal at rev-vdW-DF2's lattice (a = 5.349 Å), and is 10.7 Å thick, with its lowest 50% of atoms held and Si outermost. In rev-vdW-DF2 it had the lowest surface energy of 18 endings of 9 low-index faces that aren't polar, each in its smallest cell, at chemical potentials midway between those of the film's equilibria with its two neighbouring solids. In rev-vdW-DF2's tests of this slab with Cl, CO and an adatom, a finer k-mesh than the energies' moved an energy of adsorption by up to 0.02 eV (1.6%), a wider cell (where the site was the same) by 0.01 eV (1.2%), and more held layers by 0.09 eV (7.5%), where the percentages are of those energies' mean size.", "method": "Plane-wave PAW DFT in our DFT code. rev-vdW-DF2 made the structures and vibrations, from starts that learned potentials proposed, and r²SCAN+rVV10, optB88-vdW and RPBE are single points on those structures. optB88-vdW is close kin to rev-vdW-DF2, so their agreement shows little. RPBE has no dispersion, so it binds large fragments too weakly, to the slab and to each other. A star marks what is adsorbed. Energies are electronic, with no zero-point energy unless they say so. PET-MAD ran with D3 dispersion. The slab is Co48Si96, with its lowest 72 atoms held, in a cell of 1.49 nm² by 30 Å, with a dipole correction. Its k-mesh is 2×2 shifted for structures and 3×3 shifted for energies, which are extrapolated from a Gaussian smearing of 0.2 eV. Each energy had a search for lower electronic states. rev-vdW-DF2's also tested for a magnet, and the other methods have spin only where it found one. In a bond or a structure the slab's atoms are marked (s) and the layer's (l), and z is from the slab's highest atom under the layer alone. Atoms count as bonded within 1.22 times the sum of their covalent radii plus 0.1 Å, and hollows of different stacking aren't told apart. Wavenumbers are with the slab held still, so by the reduced mass the stretch of a bond to one of its atoms is too low, by up to about half where that atom is much the lighter. The layer is held still too, so the stretch of a heavy atom's bond to one of its light atoms can be several times too low. The layer's copies are spectators, and whatever the equation names is added to them. Every structure has that same count, which stay whole on the slab but are arranged anew, and its energy is taken against the layer alone, as its own search arranged it, which needn't be the lowest way. What is added can squeeze the spectators into the rest of a small cell, which can cost more than on a wide face at this coverage. Only a metal atom that is added, bare or in a complex, may bond to spectators, and not if one of its ligands is their like. Any other bond to one counts as another species, and so as another step. Whether such a layer would form, or last at a process's temperature, isn't tested here. Each reactant and product is at its lowest found, in a cell of its own with the whole layer. But SiH3Cl* was sought by landing the free molecule, so a lower form may lie behind a barrier. A path may pass through such a form, and the values still count from the given one.", "the_layer_alone_in_rev-vdW-DF2": {"copies_by_their_bonds": {"C to 1 Si": 3, "C to 1 Co; C to 1 Si (×2)": 1, "C to 1 Co; C to 1 Co and 1 Si; C to 1 Si": 1, "C to 1 Co and 1 Si (×4); C to 1 Si": 1}}, "search": "The learned potential PET-MAD began 18 scans and 40 guesses with the bonds half made, tried tops in 160 further arrangements of the spectators, and refined the lowest. DFT tried 1 of its lowest paths, and a lower one may exist. Moves between sites, of the spectators too, are taken to be faster than the step.", "known_errors": ["Against 15 barriers of small molecules on Ru, Rh, Ir and NiAl, derived from measurements (three are those of functionals that match molecular beams, one of them RPBE), the mean absolute error was 0.41 eV (46% of the mean size) in rev-vdW-DF2, 0.50 (55%) in r²SCAN+rVV10, 0.35 (39%) in optB88-vdW and 0.16 (18%) in RPBE. On average rev-vdW-DF2 put the 7 from the gas 0.56 eV (77%) too low, the 5 splittings on the surface 0.29 eV (31%) too low and the 3 recombinations 0.28 eV (22%) too high. In rev-vdW-DF2, 29 differences between them of over 0.2 eV (0.87 on average) were 58% off, and 86% had the right sign. So rev-vdW-DF2 missed our pass mark (0.2 eV and 25%, with differences under 50% off and 85% right in sign). RPBE met it. Trends between faces are barely tested. No measured case had a halogen, a precursor or a large ligand, or was on Mo or a silicide.", "That check is of clean faces. Among spectators only two values were checked, water's binding among O on Ru and CO's barrier to burning among O on Rh (with 0.44 of a layer, against the measured 0.5), and the mean absolute error was 0.18 eV (20% of the mean size) in rev-vdW-DF2, 0.33 (37%) in r²SCAN+rVV10, 0.18 (21%) in optB88-vdW and 0.27 (30%) in RPBE. These are too few for a pass.", "A lower arrangement may exist. A fragment that is no step's reactant has seldom had such a start.", "Of 161 random states and tops on covered faces, a search twice as long from another seed found one lower by over 0.1 eV for 29 (18%), by 1.12 eV at most, and only a higher one for 25. It found one for 1 of the 2 that had none.", "In 14 random cases with no spin in the narrower cells, VASP's r²SCAN+rVV10 gave the saddles' heights over their two ends within 0.008 eV of this program's on average (1.0% of their mean size), and 0.04 eV at worst."], "outcome": "The top is a saddle that was converged on DFT's forces, with a negative curvature along its mode. DFT relaxations from its two sides gave the structures before and after it. Those could stop at 0.05 eV/Å, so either may be a shelf and no true minimum. It's the highest point of a path of several stages, not all of which DFT followed. The saddle's mode hardly changes the reacting Si–H distance, so it's mainly another motion, such as a turn, a slide or an approach to the slab.", "top_above_the_reactants_eV": {"covered": {"rev-vdW-DF2": 0.67, "r²SCAN+rVV10": 0.71, "optB88-vdW": 0.69, "RPBE": 1.55, "range": "0.88 eV, 97% of their mean size (0.04 eV without RPBE)"}, "clean": {"rev-vdW-DF2": 0.33, "r²SCAN+rVV10": 0.24, "optB88-vdW": 0.39, "RPBE": 0.4}}, "top_above_the_free_molecule_eV": {"covered": {"rev-vdW-DF2": 0.28, "r²SCAN+rVV10": 0.3, "optB88-vdW": 0.2, "RPBE": 1.76, "range": "1.56 eV, 246% of their mean size (0.10 eV without RPBE)", "signs": "agree"}, "clean": {"rev-vdW-DF2": 0.04, "r²SCAN+rVV10": -0.06, "optB88-vdW": 0.02, "RPBE": 0.54}}, "top_above_the_products_eV": {"covered": {"rev-vdW-DF2": 1.28, "r²SCAN+rVV10": 1.45, "optB88-vdW": 1.22, "RPBE": 1.04, "range": "0.41 eV, 33% of their mean size (0.23 eV without RPBE)"}, "clean": {"rev-vdW-DF2": 1.38, "r²SCAN+rVV10": 1.55, "optB88-vdW": 1.27, "RPBE": 1.22}}, "reaction_energy_eV": {"covered": {"r²SCAN+rVV10": -0.74, "optB88-vdW": -0.52, "RPBE": 0.51, "signs": "differ, but only by RPBE's"}, "clean": {"rev-vdW-DF2": -1.05, "r²SCAN+rVV10": -1.31, "optB88-vdW": -0.88, "RPBE": -0.82}}, "rise_of_the_top_from_the_clean_face_eV": {"rev-vdW-DF2": 0.24, "r²SCAN+rVV10": 0.36, "optB88-vdW": 0.17, "RPBE": 1.22, "range": "1.05 eV, 211% of their mean size (0.19 eV without RPBE)", "signs": "agree"}, "rates": {"about": "By transition-state theory, at kT/h over the highest in free energy of the top and the two sides, with no tunnelling, diffusion or count of equivalent paths. Where two fragments meet, a constant is per site, and is to be multiplied by both coverages. The adsorbate's atoms vibrate harmonically on a rigid slab, with imaginary modes and those under 50 cm⁻¹ raised to that, which understates the entropy of what is loosely bound. They leave out the layer's own vibrations and the entropy of its arrangements.", "°C": [200, 300, 400], "forward": {"rev-vdW-DF2_zero_point_change_to_the_top_eV": -0.01, "rev-vdW-DF2_prefactor_over_the_top_at_300_°C_per_s": "6.8e+10", "log10_rate_constant_per_s": {"rev-vdW-DF2": [3.9, 5.1, 5.9], "r²SCAN+rVV10": [3.4, 4.7, 5.6], "optB88-vdW": [3.6, 4.8, 5.7], "RPBE": [-5.5, -2.7, -0.7], "range": [9.4, 7.8, 6.6], "range_without_RPBE": [0.5, 0.4, 0.3]}}, "backward": {"rev-vdW-DF2_zero_point_change_to_the_top_eV": 0.01, "rev-vdW-DF2_prefactor_over_the_top_at_300_°C_per_s": "5.7e+12", "log10_rate_constant_per_s": {"rev-vdW-DF2": [-1.0, 1.5, 3.1], "r²SCAN+rVV10": [-2.8, -0.1, 1.8], "optB88-vdW": [-0.3, 2.0, 3.6], "RPBE": [1.5, 3.5, 4.9], "range": [4.3, 3.6, 3.1], "range_without_RPBE": [2.5, 2.1, 1.8]}}, "from_the_gas": {"about": "Of an ideal gas that is trapped at every collision, and then either leaves or takes this step, on 15 sites a nm². It assumes a free way to where the path begins, which may be a ready hole in the layer, so the real chance may be orders of magnitude lower.", "collisions_per_site_and_s_at_10_Pa": [9900.0, 9000.0, 8300.0], "log10_chance_per_collision_if_the_way_in_is_free": {"rev-vdW-DF2": [-8.0, -7.3, -6.8], "r²SCAN+rVV10": [-8.2, -7.5, -7.0], "optB88-vdW": [-7.1, -6.6, -6.2], "RPBE": [-23.7, -20.3, -17.9], "range": [16.6, 13.7, 11.7], "range_without_RPBE": [1.1, 0.9, 0.8]}}}, "in_rev-vdW-DF2": {"apart": {"SiH3Cl*": "it lies clear of the slab", "H*": "H to 1 Co and 1 Si", "SiH2Cl*": "Si to 1 Co and 1 Si; H to 1 Co"}, "along_the_path": {"before": {"eV_against_the_top_on_the_structures_mesh": -0.57, "parting_Si1–H3_Å": 1.83, "bonded": "Si to 1 Co and 1 Si; H to 1 Co"}, "top": {"eV_against_the_top_on_the_structures_mesh": 0.0, "parting_Si1–H3_Å": 1.91, "bonded": "Si to 1 Co and 1 Si; H to 1 Co and 1 Si"}, "after": {"eV_against_the_top_on_the_structures_mesh": -0.37, "parting_Si1–H3_Å": 2.29, "bonded": "Si to 1 Si; H to 1 Co and 1 Si"}}, "at_the_top": {"bonds_to_the_slab_Å": {"Si1–Co(s)": [2.44], "Si1–Si(s)": [2.69], "H3–Co(s)": [1.54], "H3–Si(s)": [1.8]}, "own_bonds_Å": {"Si1–H2": 1.5, "Si1–H4": 1.49, "Si1–Cl5": 2.15}, "bader_charge_e": -0.48, "bader_charges_e": {"Si1": 1.95, "H2": -0.63, "H3": -0.41, "H4": -0.65, "Cl5": -0.74}, "work_function_eV": {"the_layer_alone": 4.01, "with_it": 4.23}, "wavenumbers_cm-1": "17 91 118 177 216 413 435 539 794 821 856 1002 1695 2053 2199", "to_the_nearest_spectators_Å": ["H4–H(l) 2.22", "Cl5–H(l) 2.58", "Cl5–H(l) 2.61"], "structure_Å": "Si1 0.00 0.00 1.74; H2 -0.87 -0.96 2.50; H3 -0.63 -1.29 0.49; H4 1.36 -0.60 1.73; Cl5 0.10 1.33 3.43; Co(s) -0.67 -0.20 -0.60; Si(s) 0.49 1.82 -0.18; Si(s) 0.64 -2.23 -0.38; H(l) 2.26 -2.28 2.86; H(l) 1.05 3.40 2.23; H(l) 2.57 0.79 2.80"}}, "notes": ["Some of the clean face's values are from a cell of another width.", "The two faces' tops are bound in unlike ways, so their difference includes a change of path.", "In RPBE the reactant lies above the free molecule at this structure, so barriers and rates from that state mean little there."], "doubts": ["The barrier to getting through the layer from the gas has no estimate here, and may be what limits this step.", "Some of these results are doubtful; see the notes after them."], "notes_on_the_results": {"doubts": ["SiH2Cl*, with the layer, moves an atom of the slab by about 0.82 Å, so it doesn't simply lie on the face as that was cut.", "On a rigid slab the saddle has no imaginary mode, so its lowest one is left out of the rates.", "The top, with the layer, moves an atom of the slab by about 0.77 Å, so it doesn't simply lie on the face as that was cut."]}, "run_times": ["a search for a fragment's layers with the learned potential PET-MAD (244 atoms): 6,794 s on 16 vCPUs (AMD EPYC).", "anneals by molecular dynamics, and relaxations with a learned potential, and not DFT (204 atoms): 115 s on one shared H100.", "relaxations with a learned potential, and not DFT (204 atoms): 3 s on one shared H100.", "rev-vdW-DF2 relaxation of a slab in our DFT code, 5 runs (204 atoms): 220 to 852 s each on 16 vCPUs (AMD EPYC, Intel Xeon).", "rev-vdW-DF2 single point on a slab in our DFT code, with a search for lower electronic states, 3 runs (204 to 209 atoms): 341 to 540 s each on 32 vCPUs (AMD EPYC, Intel Xeon).", "a search for a fragment's poses with the learned potential PET-MAD (149 atoms): 309 s on 16 vCPUs (Intel Xeon).", "a search for a step's saddles with the learned potential PET-MAD, 2 runs (149 to 209 atoms): 2,604 to 12,367 s each on 16 vCPUs (Intel Xeon).", "a search for a fragment's poses among spectators with the learned potential PET-MAD (209 atoms): 1,369 s on 16 vCPUs (Intel Xeon).", "rev-vdW-DF2 search for a saddle and its ends in our DFT code, with the learned potential PET-MAD choosing the steps (209 atoms): 1,852 s on 16 vCPUs (AMD EPYC).", "r²SCAN+rVV10 single point on a slab in our DFT code, with a search for lower electronic states, 3 runs (204 to 209 atoms): 197 to 587 s each on 32 vCPUs (AMD EPYC, Intel Xeon).", "optB88-vdW single point on a slab in our DFT code, with a search for lower electronic states, 3 runs (204 to 209 atoms): 61 to 70 s each on 32 vCPUs (AMD EPYC).", "RPBE single point on a slab in our DFT code, with a search for lower electronic states, 3 runs (204 to 209 atoms): 40 to 59 s each on 32 vCPUs (AMD EPYC).", "rev-vdW-DF2 single point on a slab in our DFT code, with a search for lower electronic states, 2 runs (204 atoms): 73 to 80 s each on 16 vCPUs (AMD EPYC, Intel Xeon).", "rev-vdW-DF2 force constants of an adsorbate by finite differences in our DFT code (209 atoms): 748 s on 16 vCPUs (AMD EPYC)."]}